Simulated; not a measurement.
{"formula": "Sr4As2Te", "space_group": "Fd-3m", "property": "lattice thermal conductivity", "of": {"temperature_K": 600}, "method": {"name": "the phonons' Boltzmann equation with three-phonon, four-phonon and isotope scattering, and wave-like tunnelling between branches, on forces from r²SCAN+rVV10", "program": "The DFT code, phono3py 4.13 and FourPhonon 1.3, with our own scripts for the force constants", "known_error": "In our tests near 300 K, some in PBEsol, crystals that were too anharmonic for this method or had imaginary modes came out at 0.3 to 4 times the measured value."}, "notes": ["The crystal is taken as perfectly ordered, and any mixing of its elements on one kind of site, as in a solid solution, would usually lower the conductivity, and greatly if their masses differ widely.", "Wavevectors q are in the reciprocal axes of the conventional cell.", "The values leave out spin–orbit coupling.", "The remaining notes are on the crystal's structure and ground state.", "The gap in r²SCAN+rVV10 is typically 20 to 30% too narrow, by our tests."], "caution": "Some of these results are doubtful; see the notes after them.", "structure": {"origin_choice": 2, "cell": {"a": 13.2}, "sites": [["Sr", "32e", 0.2333, 0.2333, 0.2333], ["As", "16c", 0, 0, 0], ["Te", "8b", 0.375, 0.375, 0.375]], "relaxed_in": "r²SCAN+rVV10", "starting_structure": "a calculated one from the Alexandria database"}, "values": {"conductivity_W_per_m_K": null}, "ground_state": {"method": "r²SCAN+rVV10", "program": "dft", "energy_above_hull_meV_per_atom": 102, "magnetic_order": "none"}, "notes_on_the_results": {"notes": ["The conductivity isn't settled, since in displacements as large as thermal motion's at 600 K the cubic forces are 30.7% of the harmonic ones, and we trust force constants of the lattice at rest only up to 30%. Its phonons' widths are on average 3.1% of their frequencies. The fitted force constants give no imaginary phonon.", "The solution itself came to 1.10 W/(m K), as a mean over directions. That and the figures below may be far off, and count as no values. In our tests, crystals that were too anharmonic mostly came out at 0.4 to 0.9 times their measured conductivities, but CuI at 4 times. The force constants were fitted to the forces in 44 randomly displaced supercells, with Born charges found by perturbation theory with r²SCAN.", "The heat capacity is 1.00 MJ/(m³ K). In displacements as large as classical thermal motion's, the cubic forces are 31% of the harmonic ones. The strongest bonds set that figure, which says little of a loosely held atom. Over all the modes, most of which carry little heat, the phonons' widths are on average 3.1% of their frequencies. Four-phonon collisions make 11% of the scattering of those that carry the heat.", "Half of the heat is carried by phonons below 30 cm⁻¹, and nine tenths below 87, in a spectrum that reaches 194. Half is carried by free paths of over 12 nm, in modes that hold 2.1% of the heat capacity. Half is carried by phonons that are faster than 1.6 km/s, and half by those that live longer than 7.1 ps. These medians follow whichever modes still carry the heat, so more scattering can raise them.", "By frequency, in steps of 20 cm⁻¹ from zero, the shares of the heat are 32, 28, 12, 14, 7 and 3%, with 3% above 120. By branch, counted from the lowest at each wavevector, the first 6 carry 16, 23, 21, 1, 6 and 3%, and the other 36 together 30%.", "These are the 8 modes with the largest shares of the heat on this mesh of 729 wavevectors, each with its number of equivalent wavevectors, its frequency, speed and lifetime, and their joint share: branch 3 at q = (1/9, 1/9, 1/9), ×8, 17 cm⁻¹, 3.5 km/s, 39 ps, 7.4%; branch 3 at q = (1/3, 1/9, 1/9), ×24, 30 cm⁻¹, 3.1 km/s, 11 ps, 3.6%; branch 3 at q = (2/9, 2/9, 0), ×12, 26 cm⁻¹, 3.1 km/s, 15 ps, 2.8%; branch 3 at q = (2/9, 0, 0), ×6, 17 cm⁻¹, 3.0 km/s, 24 ps, 2.5%; branch 2 at q = (2/9, 2/9, 0), ×12, 14 cm⁻¹, 1.7 km/s, 43 ps, 2.4%; branch 1 at q = (1/3, 1/9, 1/9), ×24, 13 cm⁻¹, 1.8 km/s, 20 ps, 2.3%; branch 2 at q = (2/9, 0, 0), ×6, 10 cm⁻¹, 1.7 km/s, 70 ps, 2.2%; branch 1 at q = (2/9, 0, 0), ×6, 10 cm⁻¹, 1.7 km/s, 70 ps, 2.2%. The modes nearest Γ also stand for the longer waves that the mesh misses, so their shares, and those of the lowest frequencies, depend on the mesh.", "It would be 11% higher without four-phonon scattering, the same with one isotope of each element, and 3% lower by relaxation times, which treat every collision as resisting the flow. Tunnelling between modes gives 17% of it, or 0.19 W/(m K), which is left out of the shares of the heat above. Our own correction for the longest sound waves, which phono3py's mesh samples poorly, gives 8% of the conductivity. In grains of 100 nm, whose walls scatter every phonon, it is 0.91 W/(m K), or 83% as much. That includes 0.18 W/(m K) of tunnelling, which was calculated again with the walls' scattering added to the modes' widths. Of the heat in those grains, tunnelling aside, half is carried below 39 cm⁻¹ and nine tenths below 93, and the lowest three branches carry 51%. Tunnelling isn't calculated again for the mean values without four-phonon scattering and with one isotope of each element, but is held at 0.19 W/(m K).", "By the fitted force constants, the lowest optical mode at Γ is 47 cm⁻¹, with 59% of its kinetic energy on Sr and 41% on As; and the lowest mode of the waves that double the cell, at L, is 22 cm⁻¹, moving the atoms mostly across the wavevector, with 59% of its kinetic energy on Sr, 25% on As and 16% on Te. Under 40 cm⁻¹ the fit can be off by tens of cm⁻¹, and can hide a weak instability. A mode can be low because its atoms are heavy, so these shares needn't show which atom is held most loosely.", "A separate calculation of its harmonic spectrum, by frozen waves, found no imaginary mode at its own wavevectors.", "The remaining notes are on the crystal's structure and ground state.", "The crystal's relaxation began in space group I4_1/amd with 14 atoms in the primitive cell, and ended within 0.03 Å of the higher symmetry of space group Fd-3m."]}, "run_times": {"this_property": ["Drawing of randomly displaced supercells: 1 s on 4 vCPUs (AMD EPYC).", "r²SCAN+rVV10 single point, 48 runs: from 7 s (42 atoms, 4 k-points) to 67 s (70 atoms, 9 k-points) on 16 vCPUs (AMD EPYC), summing to 17 min.", "r²SCAN DFPT permittivity and Born charges with their ground state (14 atoms, 3×3×3 k-mesh, further k-points of its own for the field's response): 28 s on 16 vCPUs (AMD EPYC).", "phono3py and FourPhonon, phonon Boltzmann transport with three-phonon scattering and randomly sampled four-phonon processes, after a fit of force constants to given forces (14 atoms, 729 three-phonon q-points): 6.5 min on 16 vCPUs (AMD EPYC).", "Together these used 6.4 vCPU-hours."]}}